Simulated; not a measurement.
{"material": "amorphous Y₀.₉Al₀.₁O₁.₅ on 4H-SiC", "family": "amorphous insulators on GaN and silicon carbide", "design": {"channel": "4H-SiC", "host": "Y", "guest": "Al", "share": 0.1, "nitrogen": 0}, "what": "one periodic stack of amorphous Y₀.₉Al₀.₁O₁.₅ and 4H-SiC(0001), with two interfaces", "formula": "Al4Y34C120H24O69Si120", "method": "Quenched from the melt with the learned potential PET-MAD, and partly relaxed in r²SCAN with the channel's inner planes held. The barriers use this stack's line-up, HSE06 edges for the channel, and dielectric-dependent PBE0 edges for the vibrating glass. The channel is two mirrored halves, whose backs are capped with hydrogen and face each other across a gap.", "check_against_measurements": {"summary": "Barriers for holes were compared with 18 photoemission values from three groups, mostly of simple oxides on GaN. A change of insulator within one group's values was 0.63 eV off, against 1.03 eV for predicting no change, but among the metal oxides alone it was hardly better than predicting no change. Barriers for electrons failed the same check (1.6 eV off, no better than no change), and oxynitrides, the interface's own dipole and the other properties are unchecked.", "properties": {"barrier for holes": {"bar": "missed, with an error in a change of 0.63 eV, where 0.5 was allowed and predicting no change gives 1.03", "least_change_taken_as_resolved": "0.65 eV"}}, "failed": {"barrier for electrons": "an error in a change of 1.63 eV, against a bar of 0.50 and 1.60 for predicting no change"}}, "known_limit": "Against 12 measured cases on GaN and SiC, ten of this method's conduction edges were within about 0.8 eV, as often high as low. MgO's was about 3 eV too low, and that of an oxide of Al and Ti 1.5 eV too high. So a change in the barrier for electrons between insulators was no better than predicting none.", "caveats": ["By our own rule, a cell is partly crystallised if its cations' strongest Bragg peak is over half a perfect crystal's. Glassy ones have 0.15 to 0.4 of it, and some lie between.", "The hybrid's gaps of these glasses can miss those of real films by about 2 eV either way. Silica's is 9.9 eV against a measured 8.9 (Afanas'ev and Stesmans, 2000), and MgO's barriers on GaN are 2.3 eV for holes and 0.1 for electrons, against a measured 1.2 and 2.8 (Supardan and colleagues, 2019)."], "quench_ps": 13.8, "partly_crystallised": false, "strongest_bragg_peak_of_the_cations": 0.221, "barriers_ev": {"electrons": 0.039, "holes": 2.667}, "r2scan_gap_at_one_k_point_ev": 2.238, "largest_force_left_ev_angstrom": 0.392, "structure_from_learned_potential": {"lattice_angstrom": [[9.228, 5.328, 0.0], [-9.228, 5.328, 0.0], [0.0, 0.0, 45.197]], "sites_fractional": [["Si", 0.9974, 0.4991, 0.6083], ["Si", 0.1602, 0.8321, 0.6079], ["Si", 0.9918, 0.9981, 0.6046], ["Si", 0.1718, 0.3366, 0.6055], ["Si", 0.3321, 0.6682, 0.608], ["Si", 0.3218, 0.1632, 0.6061], ["Si", 0.5034, 0.5049, 0.6068], ["Si", 0.6651, 0.8349, 0.6042], ["Si", 0.4937, 0.0008, 0.6074], ["Si", 0.6624, 0.3326, 0.608], ["Si", 0.834, 0.6641, 0.6073], ["Si", 0.8265, 0.1627, 0.6069], ["C", 0.1634, 0.6658, 0.594], ["C", 0.3279, 0.9985, 0.5931], ["C", 0.1609, 0.1661, 0.5914], ["C", 0.3364, 0.5046, 0.5925], ["C", 0.4964, 0.8351, 0.5929], ["C", 0.4955, 0.3322, 0.5938], ["C", 0.6693, 0.6683, 0.5923], ["C", 0.8284, 0.0015, 0.591], ["C", 0.6621, 0.1664, 0.5934], ["C", 0.8308, 0.4969, 0.5934], ["C", 0.9966, 0.8315, 0.5924], ["C", 0.998, 0.3321, 0.5942], ["Si", 0.1659, 0.6664, 0.5515], ["Si", 0.3323, 0.9994, 0.551], ["Si", 0.1659, 0.1667, 0.5502], ["Si", 0.3342, 0.5013, 0.5508], ["Si", 0.4988, 0.8337, 0.5508], ["Si", 0.4993, 0.3331, 0.5512], ["Si", 0.6675, 0.6668, 0.5506], ["Si", 0.8326, 0.0007, 0.5499], ["Si", 0.6657, 0.1666, 0.5511], ["Si", 0.833, 0.4994, 0.5512], ["Si", 0.9994, 0.8325, 0.5508], ["Si", 0.9994, 0.3332, 0.5513], ["C", 0.1667, 0.5, 0.5368], ["C", 0.3333, 0.8333, 0.5368], ["C", 0.1667, 1.0, 0.5368], ["C", 0.3333, 0.3333, 0.5368], ["C", 0.5, 0.6667, 0.5368], ["C", 0.5, 0.1667, 0.5368], ["C", 0.6667, 0.5, 0.5368], ["C", 0.8333, 0.8333, 0.5368], ["C", 0.6667, 1.0, 0.5368], ["C", 0.8333, 0.3333, 0.5368], ["C", 0.0, 0.6667, 0.5368], ["C", 0.0, 0.1667, 0.5368], ["Si", 0.1667, 0.5, 0.4949], ["Si", 0.3333, 0.8333, 0.4949], ["Si", 0.1667, 1.0, 0.4949], ["Si", 0.3333, 0.3333, 0.4949], ["Si", 0.5, 0.6667, 0.4949], ["Si", 0.5, 0.1667, 0.4949], ["Si", 0.6667, 0.5, 0.4949], ["Si", 0.8333, 0.8333, 0.4949], ["Si", 0.6667, 1.0, 0.4949], ["Si", 0.8333, 0.3333, 0.4949], ["Si", 0.0, 0.6667, 0.4949], ["Si", 0.0, 0.1667, 0.4949], ["C", 0.1667, 0.6667, 0.481], ["C", 0.3333, 0.0, 0.481], ["C", 0.1667, 0.1667, 0.481], ["C", 0.3333, 0.5, 0.481], ["C", 0.5, 0.8333, 0.481], ["C", 0.5, 0.3333, 0.481], ["C", 0.6667, 0.6667, 0.481], ["C", 0.8333, 0.0, 0.481], ["C", 0.6667, 0.1667, 0.481], ["C", 0.8333, 0.5, 0.481], ["C", 0.0, 0.8333, 0.481], ["C", 0.0, 0.3333, 0.481], ["Si", 0.1667, 0.6667, 0.4392], ["Si", 0.3333, 0.0, 0.4392], ["Si", 0.1667, 0.1667, 0.4392], ["Si", 0.3333, 0.5, 0.4392], ["Si", 0.5, 0.8333, 0.4392], ["Si", 0.5, 0.3333, 0.4392], ["Si", 0.6667, 0.6667, 0.4392], ["Si", 0.8333, 0.0, 0.4392], ["Si", 0.6667, 0.1667, 0.4392], ["Si", 0.8333, 0.5, 0.4392], ["Si", 0.0, 0.8333, 0.4392], ["Si", 0.0, 0.3333, 0.4392], ["C", 1.0, 0.5, 0.4254], ["C", 0.1667, 0.8333, 0.4254], ["C", 0.0, 0.0, 0.4254], ["C", 0.1667, 0.3333, 0.4254], ["C", 0.3333, 0.6667, 0.4254], ["C", 0.3333, 0.1667, 0.4254], ["C", 0.5, 0.5, 0.4254], ["C", 0.6667, 0.8333, 0.4254], ["C", 0.5, 1.0, 0.4254], ["C", 0.6667, 0.3333, 0.4254], ["C", 0.8333, 0.6667, 0.4254], ["C", 0.8333, 0.1667, 0.4254], ["Si", 1.0, 0.5, 0.3835], ["Si", 0.1667, 0.8333, 0.3835], ["Si", 0.0, 0.0, 0.3835], ["Si", 0.1667, 0.3333, 0.3835], ["Si", 0.3333, 0.6667, 0.3835], ["Si", 0.3333, 0.1667, 0.3835], ["Si", 0.5, 0.5, 0.3835], ["Si", 0.6667, 0.8333, 0.3835], ["Si", 0.5, 1.0, 0.3835], ["Si", 0.6667, 0.3333, 0.3835], ["Si", 0.8333, 0.6667, 0.3835], ["Si", 0.8333, 0.1667, 0.3835], ["C", 0.1667, 0.6667, 0.3695], ["C", 0.3333, 0.0, 0.3695], ["C", 0.1667, 0.1667, 0.3695], ["C", 0.3333, 0.5, 0.3695], ["C", 0.5, 0.8333, 0.3695], ["C", 0.5, 0.3333, 0.3695], ["C", 0.6667, 0.6667, 0.3695], ["C", 0.8333, 0.0, 0.3695], ["C", 0.6667, 0.1667, 0.3695], ["C", 0.8333, 0.5, 0.3695], ["C", 0.0, 0.8333, 0.3695], ["C", 0.0, 0.3333, 0.3695], ["H", 0.1667, 0.6667, 0.3459], ["H", 0.3333, 0.0, 0.3459], ["H", 0.1667, 0.1667, 0.3459], ["H", 0.3333, 0.5, 0.3459], ["H", 0.5, 0.8333, 0.3459], ["H", 0.5, 0.3333, 0.3459], ["H", 0.6667, 0.6667, 0.3459], ["H", 0.8333, 0.0, 0.3459], ["H", 0.6667, 0.1667, 0.3459], ["H", 0.8333, 0.5, 0.3459], ["H", 0.0, 0.8333, 0.3459], ["H", 0.0, 0.3333, 0.3459], ["Si", 0.0035, 0.5038, 0.0022], ["Si", 0.1724, 0.8348, 1.0], ["Si", 0.001, 0.0004, 0.9976], ["Si", 0.1671, 0.3329, 0.0004], ["Si", 0.3351, 0.6679, 0.9998], ["Si", 0.3301, 0.1666, 0.9993], ["Si", 0.5005, 0.4997, 0.9993], ["Si", 0.6664, 0.8324, 0.0021], ["Si", 0.5024, 0.0066, 0.9979], ["Si", 0.6679, 0.3351, 0.999], ["Si", 0.8326, 0.6681, 0.0006], ["Si", 0.833, 0.1703, 0.001], ["C", 0.1702, 0.6689, 0.0149], ["C", 0.336, 0.003, 0.0134], ["C", 0.1641, 0.1657, 0.0134], ["C", 0.3347, 0.5003, 0.0137], ["C", 0.5003, 0.8373, 0.0129], ["C", 0.5, 0.3334, 0.013], ["C", 0.6663, 0.6658, 0.0148], ["C", 0.8349, 0.0015, 0.0132], ["C", 0.6663, 0.1693, 0.0141], ["C", 0.8338, 0.5018, 0.0135], ["C", 0.0016, 0.8345, 0.0129], ["C", 0.0014, 0.3347, 0.0146], ["Si", 0.1676, 0.6673, 0.0561], ["Si", 0.3343, 0.0008, 0.0553], ["Si", 0.166, 0.1662, 0.0554], ["Si", 0.3336, 0.4999, 0.0556], ["Si", 0.4996, 0.8344, 0.0554], ["Si", 0.4999, 0.3331, 0.0552], ["Si", 0.6664, 0.6661, 0.0562], ["Si", 0.8342, 0.0004, 0.0555], ["Si", 0.6659, 0.1669, 0.0556], ["Si", 0.833, 0.5001, 0.0557], ["Si", 0.0004, 0.8339, 0.0552], ["Si", 0.0004, 0.3335, 0.0561], ["C", 0.1667, 0.5, 0.0695], ["C", 0.3333, 0.8333, 0.0695], ["C", 0.1667, 1.0, 0.0695], ["C", 0.3333, 0.3333, 0.0695], ["C", 0.5, 0.6667, 0.0695], ["C", 0.5, 0.1667, 0.0695], ["C", 0.6667, 0.5, 0.0695], ["C", 0.8333, 0.8333, 0.0695], ["C", 0.6667, 1.0, 0.0695], ["C", 0.8333, 0.3333, 0.0695], ["C", 0.0, 0.6667, 0.0695], ["C", 0.0, 0.1667, 0.0695], ["Si", 0.1667, 0.5, 0.1114], ["Si", 0.3333, 0.8333, 0.1114], ["Si", 0.1667, 1.0, 0.1114], ["Si", 0.3333, 0.3333, 0.1114], ["Si", 0.5, 0.6667, 0.1114], ["Si", 0.5, 0.1667, 0.1114], ["Si", 0.6667, 0.5, 0.1114], ["Si", 0.8333, 0.8333, 0.1114], ["Si", 0.6667, 1.0, 0.1114], ["Si", 0.8333, 0.3333, 0.1114], ["Si", 0.0, 0.6667, 0.1114], ["Si", 0.0, 0.1667, 0.1114], ["C", 0.1667, 0.6667, 0.1254], ["C", 0.3333, 0.0, 0.1254], ["C", 0.1667, 0.1667, 0.1254], ["C", 0.3333, 0.5, 0.1254], ["C", 0.5, 0.8333, 0.1254], ["C", 0.5, 0.3333, 0.1254], ["C", 0.6667, 0.6667, 0.1254], ["C", 0.8333, 0.0, 0.1254], ["C", 0.6667, 0.1667, 0.1254], ["C", 0.8333, 0.5, 0.1254], ["C", 0.0, 0.8333, 0.1254], ["C", 0.0, 0.3333, 0.1254], ["Si", 0.1667, 0.6667, 0.1671], ["Si", 0.3333, 0.0, 0.1671], ["Si", 0.1667, 0.1667, 0.1671], ["Si", 0.3333, 0.5, 0.1671], ["Si", 0.5, 0.8333, 0.1671], ["Si", 0.5, 0.3333, 0.1671], ["Si", 0.6667, 0.6667, 0.1671], ["Si", 0.8333, 0.0, 0.1671], ["Si", 0.6667, 0.1667, 0.1671], ["Si", 0.8333, 0.5, 0.1671], ["Si", 0.0, 0.8333, 0.1671], ["Si", 0.0, 0.3333, 0.1671], ["C", 1.0, 0.5, 0.1809], ["C", 0.1667, 0.8333, 0.1809], ["C", 0.0, 0.0, 0.1809], ["C", 0.1667, 0.3333, 0.1809], ["C", 0.3333, 0.6667, 0.1809], ["C", 0.3333, 0.1667, 0.1809], ["C", 0.5, 0.5, 0.1809], ["C", 0.6667, 0.8333, 0.1809], ["C", 0.5, 1.0, 0.1809], ["C", 0.6667, 0.3333, 0.1809], ["C", 0.8333, 0.6667, 0.1809], ["C", 0.8333, 0.1667, 0.1809], ["Si", 1.0, 0.5, 0.2228], ["Si", 0.1667, 0.8333, 0.2228], ["Si", 0.0, 0.0, 0.2228], ["Si", 0.1667, 0.3333, 0.2228], ["Si", 0.3333, 0.6667, 0.2228], ["Si", 0.3333, 0.1667, 0.2228], ["Si", 0.5, 0.5, 0.2228], ["Si", 0.6667, 0.8333, 0.2228], ["Si", 0.5, 1.0, 0.2228], ["Si", 0.6667, 0.3333, 0.2228], ["Si", 0.8333, 0.6667, 0.2228], ["Si", 0.8333, 0.1667, 0.2228], ["C", 0.1667, 0.6667, 0.2368], ["C", 0.3333, 0.0, 0.2368], ["C", 0.1667, 0.1667, 0.2368], ["C", 0.3333, 0.5, 0.2368], ["C", 0.5, 0.8333, 0.2368], ["C", 0.5, 0.3333, 0.2368], ["C", 0.6667, 0.6667, 0.2368], ["C", 0.8333, 0.0, 0.2368], ["C", 0.6667, 0.1667, 0.2368], ["C", 0.8333, 0.5, 0.2368], ["C", 0.0, 0.8333, 0.2368], ["C", 0.0, 0.3333, 0.2368], ["H", 0.1667, 0.6667, 0.2605], ["H", 0.3333, 0.0, 0.2605], ["H", 0.1667, 0.1667, 0.2605], ["H", 0.3333, 0.5, 0.2605], ["H", 0.5, 0.8333, 0.2605], ["H", 0.5, 0.3333, 0.2605], ["H", 0.6667, 0.6667, 0.2605], ["H", 0.8333, 0.0, 0.2605], ["H", 0.6667, 0.1667, 0.2605], ["H", 0.8333, 0.5, 0.2605], ["H", 0.0, 0.8333, 0.2605], ["H", 0.0, 0.3333, 0.2605], ["O", 0.6739, 0.175, 0.8295], ["O", 0.0168, 0.506, 0.9658], ["O", 0.9596, 0.641, 0.8976], ["O", 0.1651, 0.3412, 0.9636], ["Y", 0.0125, 0.3057, 0.6689], ["Al", 0.0864, 0.2575, 0.8314], ["O", 0.0043, 0.9971, 0.961], ["Y", 0.5247, 0.802, 0.7417], ["Y", 0.8065, 0.1193, 0.868], ["O", 0.7181, 0.5676, 0.7086], ["O", 0.3797, 0.1721, 0.7571], ["Y", 0.224, 0.7374, 0.6787], ["O", 0.5961, 0.9591, 0.8917], ["O", 0.485, 0.9444, 0.7803], ["O", 0.1661, 0.1547, 0.8128], ["O", 0.8145, 0.1526, 0.644], ["O", 0.0719, 0.1723, 0.6937], ["O", 0.1286, 0.212, 0.8672], ["Y", 0.1108, 0.5513, 0.8738], ["O", 0.6579, 0.33, 0.6448], ["Y", 0.2657, 0.9399, 0.747], ["O", 0.5176, 0.5123, 0.9631], ["O", 0.0046, 0.8596, 0.8385], ["Y", 0.1019, 0.9996, 0.6744], ["O", 0.5369, 0.4012, 0.7877], ["O", 0.7704, 0.9081, 0.8522], ["O", 0.3348, 0.6727, 0.6442], ["O", 0.6837, 0.2774, 0.8999], ["O", 0.9909, 0.346, 0.849], ["Y", 0.1075, 0.168, 0.9228], ["O", 0.2889, 0.9743, 0.6967], ["Al", 0.1733, 0.5036, 0.9499], ["O", 0.185, 0.5122, 0.6931], ["O", 0.1867, 0.9044, 0.7918], ["Al", 0.661, 0.6668, 0.9474], ["O", 0.9918, 0.492, 0.6453], ["O", 0.7013, 0.0416, 0.7198], ["O", 0.4392, 0.588, 0.7681], ["O", 0.0574, 0.9554, 0.8995], ["O", 0.0533, 0.9695, 0.748], ["Y", 0.6383, 0.9721, 0.671], ["Y", 0.8804, 0.3415, 0.8039], ["Y", 0.8518, 0.7517, 0.8737], ["O", 0.8347, 0.6493, 0.644], ["O", 0.8192, 0.6711, 0.9634], ["Y", 0.9444, 0.0865, 0.7311], ["O", 0.4278, 0.2132, 0.8421], ["O", 0.2522, 0.4257, 0.8196], ["O", 0.0189, 0.6547, 0.7099], ["O", 0.9007, 0.3345, 0.7107], ["O", 0.1512, 0.8317, 0.6442], ["O", 0.296, 0.7441, 0.737], ["Y", 0.0299, 0.6973, 0.8114], ["O", 0.745, 0.8844, 0.7713], ["O", 0.6147, 0.5565, 0.8546], ["Y", 0.2857, 0.3235, 0.7778], ["O", 0.9139, 0.1415, 0.8116], ["Y", 0.656, 0.3541, 0.857], ["Y", 0.7094, 0.7118, 0.6719], ["O", 0.2946, 0.1499, 0.642], ["Y", 0.4855, 0.2037, 0.9327], ["Y", 0.8609, 0.347, 0.9322], ["O", 0.5221, 0.5239, 0.6429], ["Y", 0.5543, 0.3773, 0.7358], ["Y", 0.8257, 0.477, 0.6784], ["Y", 0.5495, 0.7564, 0.8726], ["Y", 0.4565, 0.1838, 0.6732], ["O", 0.3472, 0.247, 0.9018], ["O", 0.093, 0.2985, 0.7552], ["Y", 0.3602, 0.4911, 0.6754], ["O", 0.8484, 0.496, 0.8318], ["O", 0.6916, 0.7325, 0.911], ["Y", 0.9832, 0.9563, 0.7952], ["O", 0.631, 0.2654, 0.7065], ["O", 0.491, 0.0079, 0.6448], ["O", 0.6746, 0.3375, 0.9625], ["O", 0.3245, 0.6538, 0.9637], ["O", 0.5159, 0.0229, 0.9612], ["O", 0.6696, 0.842, 0.6403], ["O", 0.1805, 0.8312, 0.9644], ["Y", 0.198, 0.0537, 0.8573], ["O", 0.2072, 0.7052, 0.8383], ["Y", 0.0995, 0.5061, 0.7364], ["Y", 0.6803, 0.9854, 0.9357], ["Y", 0.3082, 0.6524, 0.8026], ["Y", 0.0188, 0.8017, 0.9355], ["Y", 0.6705, 0.9681, 0.8068], ["O", 0.8513, 0.7015, 0.7828], ["Y", 0.3675, 0.4001, 0.865], ["O", 0.0902, 0.4443, 0.9162], ["O", 0.8268, 0.1763, 0.9651], ["O", 0.8774, 0.8763, 0.7004], ["Y", 0.489, 0.1562, 0.7973], ["O", 0.7157, 0.2613, 0.7657], ["O", 0.4124, 0.3423, 0.6998], ["Al", 0.7339, 0.2174, 0.7288], ["O", 0.9729, 0.9907, 0.6398], ["O", 0.6625, 0.8165, 0.9657], ["O", 0.194, 0.3501, 0.6415], ["O", 0.5337, 0.7436, 0.6952], ["Y", 0.6275, 0.6221, 0.8012], ["O", 0.886, 0.1463, 0.9122], ["O", 0.3351, 0.571, 0.8797], ["Y", 0.8971, 0.7389, 0.7342], ["O", 0.3211, 0.1679, 0.9635], ["O", 0.5219, 0.7447, 0.8227], ["O", 0.0682, 0.5426, 0.7841]]}, "structure_after_r2scan": {"lattice_angstrom": [[9.228, 5.328, 0.0], [-9.228, 5.328, 0.0], [0.0, 0.0, 45.197]], "sites_fractional": [["Si", 0.9992, 0.4993, 0.6083], ["Si", 0.1626, 0.8333, 0.6077], ["Si", 0.9933, 0.9965, 0.6053], ["Si", 0.1745, 0.3365, 0.6055], ["Si", 0.335, 0.6692, 0.6077], ["Si", 0.3255, 0.1641, 0.6059], ["Si", 0.5068, 0.5048, 0.6067], ["Si", 0.6676, 0.8336, 0.6043], ["Si", 0.4958, 0.0016, 0.6068], ["Si", 0.6651, 0.3325, 0.6079], ["Si", 0.8357, 0.6635, 0.6071], ["Si", 0.8278, 0.1617, 0.6068], ["C", 0.1656, 0.6663, 0.594], ["C", 0.33, 0.9991, 0.5928], ["C", 0.1624, 0.1652, 0.5918], ["C", 0.3385, 0.5047, 0.5926], ["C", 0.4993, 0.8355, 0.5929], ["C", 0.4981, 0.3322, 0.5936], ["C", 0.6712, 0.668, 0.5921], ["C", 0.8309, 0.0007, 0.5912], ["C", 0.6644, 0.1667, 0.5932], ["C", 0.8327, 0.4968, 0.5933], ["C", 0.9982, 0.8315, 0.5924], ["C", 0.9999, 0.3319, 0.5945], ["Si", 0.1662, 0.6664, 0.5515], ["Si", 0.3326, 0.9995, 0.5509], ["Si", 0.1658, 0.1662, 0.5504], ["Si", 0.3347, 0.5013, 0.5508], ["Si", 0.4994, 0.8337, 0.5509], ["Si", 0.4997, 0.3331, 0.5512], ["Si", 0.6678, 0.6668, 0.5505], ["Si", 0.8329, 0.0004, 0.5501], ["Si", 0.6661, 0.1666, 0.551], ["Si", 0.8333, 0.4993, 0.5512], ["Si", 0.9995, 0.8325, 0.5508], ["Si", 0.9997, 0.3329, 0.5514], ["C", 0.1667, 0.5, 0.5368], ["C", 0.3333, 0.8333, 0.5368], ["C", 0.1667, 1.0, 0.5368], ["C", 0.3333, 0.3333, 0.5368], ["C", 0.5, 0.6667, 0.5368], ["C", 0.5, 0.1667, 0.5368], ["C", 0.6667, 0.5, 0.5368], ["C", 0.8333, 0.8333, 0.5368], ["C", 0.6667, 1.0, 0.5368], ["C", 0.8333, 0.3333, 0.5368], ["C", 0.0, 0.6667, 0.5368], ["C", 0.0, 0.1667, 0.5368], ["Si", 0.1667, 0.5, 0.4949], ["Si", 0.3333, 0.8333, 0.4949], ["Si", 0.1667, 1.0, 0.4949], ["Si", 0.3333, 0.3333, 0.4949], ["Si", 0.5, 0.6667, 0.4949], ["Si", 0.5, 0.1667, 0.4949], ["Si", 0.6667, 0.5, 0.4949], ["Si", 0.8333, 0.8333, 0.4949], ["Si", 0.6667, 1.0, 0.4949], ["Si", 0.8333, 0.3333, 0.4949], ["Si", 0.0, 0.6667, 0.4949], ["Si", 0.0, 0.1667, 0.4949], ["C", 0.1667, 0.6667, 0.481], ["C", 0.3333, 0.0, 0.481], ["C", 0.1667, 0.1667, 0.481], ["C", 0.3333, 0.5, 0.481], ["C", 0.5, 0.8333, 0.481], ["C", 0.5, 0.3333, 0.481], ["C", 0.6667, 0.6667, 0.481], ["C", 0.8333, 0.0, 0.481], ["C", 0.6667, 0.1667, 0.481], ["C", 0.8333, 0.5, 0.481], ["C", 0.0, 0.8333, 0.481], ["C", 0.0, 0.3333, 0.481], ["Si", 0.1667, 0.6667, 0.4392], ["Si", 0.3333, 0.0, 0.4392], ["Si", 0.1667, 0.1667, 0.4392], ["Si", 0.3333, 0.5, 0.4392], ["Si", 0.5, 0.8333, 0.4392], ["Si", 0.5, 0.3333, 0.4392], ["Si", 0.6667, 0.6667, 0.4392], ["Si", 0.8333, 0.0, 0.4392], ["Si", 0.6667, 0.1667, 0.4392], ["Si", 0.8333, 0.5, 0.4392], ["Si", 0.0, 0.8333, 0.4392], ["Si", 0.0, 0.3333, 0.4392], ["C", 1.0, 0.5, 0.4254], ["C", 0.1667, 0.8333, 0.4254], ["C", 0.0, 0.0, 0.4254], ["C", 0.1667, 0.3333, 0.4254], ["C", 0.3333, 0.6667, 0.4254], ["C", 0.3333, 0.1667, 0.4254], ["C", 0.5, 0.5, 0.4254], ["C", 0.6667, 0.8333, 0.4254], ["C", 0.5, 1.0, 0.4254], ["C", 0.6667, 0.3333, 0.4254], ["C", 0.8333, 0.6667, 0.4254], ["C", 0.8333, 0.1667, 0.4254], ["Si", 1.0, 0.5, 0.3835], ["Si", 0.1667, 0.8333, 0.3835], ["Si", 0.0, 0.0, 0.3835], ["Si", 0.1667, 0.3333, 0.3835], ["Si", 0.3333, 0.6667, 0.3835], ["Si", 0.3333, 0.1667, 0.3835], ["Si", 0.5, 0.5, 0.3835], ["Si", 0.6667, 0.8333, 0.3835], ["Si", 0.5, 1.0, 0.3835], ["Si", 0.6667, 0.3333, 0.3835], ["Si", 0.8333, 0.6667, 0.3835], ["Si", 0.8333, 0.1667, 0.3835], ["C", 0.1667, 0.6667, 0.3695], ["C", 0.3333, 0.0, 0.3695], ["C", 0.1667, 0.1667, 0.3695], ["C", 0.3333, 0.5, 0.3695], ["C", 0.5, 0.8333, 0.3695], ["C", 0.5, 0.3333, 0.3695], ["C", 0.6667, 0.6667, 0.3695], ["C", 0.8333, 0.0, 0.3695], ["C", 0.6667, 0.1667, 0.3695], ["C", 0.8333, 0.5, 0.3695], ["C", 0.0, 0.8333, 0.3695], ["C", 0.0, 0.3333, 0.3695], ["H", 0.1667, 0.6667, 0.3459], ["H", 0.3333, 0.0, 0.3459], ["H", 0.1667, 0.1667, 0.3459], ["H", 0.3333, 0.5, 0.3459], ["H", 0.5, 0.8333, 0.3459], ["H", 0.5, 0.3333, 0.3459], ["H", 0.6667, 0.6667, 0.3459], ["H", 0.8333, 0.0, 0.3459], ["H", 0.6667, 0.1667, 0.3459], ["H", 0.8333, 0.5, 0.3459], ["H", 0.0, 0.8333, 0.3459], ["H", 0.0, 0.3333, 0.3459], ["Si", 0.0045, 0.5044, 0.0025], ["Si", 0.1733, 0.8345, 0.0], ["Si", 0.001, 0.9979, 0.9979], ["Si", 0.1671, 0.3311, 0.0007], ["Si", 0.3338, 0.6656, 0.9994], ["Si", 0.3299, 0.1665, 0.9993], ["Si", 0.4997, 0.4994, 0.9992], ["Si", 0.6666, 0.8323, 0.0009], ["Si", 0.5024, 0.0044, 0.998], ["Si", 0.667, 0.3348, 0.9993], ["Si", 0.8316, 0.666, 0.0012], ["Si", 0.8345, 0.1736, 0.9994], ["C", 0.1709, 0.6691, 0.015], ["C", 0.3366, 0.0031, 0.0133], ["C", 0.164, 0.1642, 0.0136], ["C", 0.3343, 0.4991, 0.0137], ["C", 0.5002, 0.8351, 0.0124], ["C", 0.4996, 0.3333, 0.013], ["C", 0.6659, 0.6663, 0.0145], ["C", 0.8347, 0.0024, 0.0121], ["C", 0.667, 0.1688, 0.0136], ["C", 0.8338, 0.5006, 0.0137], ["C", 0.0015, 0.8326, 0.0131], ["C", 0.0019, 0.3349, 0.0144], ["Si", 0.1679, 0.6673, 0.0561], ["Si", 0.3344, 0.0008, 0.0552], ["Si", 0.1659, 0.1659, 0.0555], ["Si", 0.3335, 0.4997, 0.0555], ["Si", 0.4995, 0.8338, 0.0551], ["Si", 0.4997, 0.333, 0.0552], ["Si", 0.6662, 0.6663, 0.056], ["Si", 0.834, 0.0008, 0.055], ["Si", 0.6662, 0.1668, 0.0553], ["Si", 0.833, 0.4998, 0.0558], ["Si", 0.0004, 0.8335, 0.0553], ["Si", 0.0002, 0.3331, 0.0559], ["C", 0.1667, 0.5, 0.0695], ["C", 0.3333, 0.8333, 0.0695], ["C", 0.1667, 1.0, 0.0695], ["C", 0.3333, 0.3333, 0.0695], ["C", 0.5, 0.6667, 0.0695], ["C", 0.5, 0.1667, 0.0695], ["C", 0.6667, 0.5, 0.0695], ["C", 0.8333, 0.8333, 0.0695], ["C", 0.6667, 1.0, 0.0695], ["C", 0.8333, 0.3333, 0.0695], ["C", 0.0, 0.6667, 0.0695], ["C", 0.0, 0.1667, 0.0695], ["Si", 0.1667, 0.5, 0.1114], ["Si", 0.3333, 0.8333, 0.1114], ["Si", 0.1667, 1.0, 0.1114], ["Si", 0.3333, 0.3333, 0.1114], ["Si", 0.5, 0.6667, 0.1114], ["Si", 0.5, 0.1667, 0.1114], ["Si", 0.6667, 0.5, 0.1114], ["Si", 0.8333, 0.8333, 0.1114], ["Si", 0.6667, 1.0, 0.1114], ["Si", 0.8333, 0.3333, 0.1114], ["Si", 0.0, 0.6667, 0.1114], ["Si", 0.0, 0.1667, 0.1114], ["C", 0.1667, 0.6667, 0.1254], ["C", 0.3333, 0.0, 0.1254], ["C", 0.1667, 0.1667, 0.1254], ["C", 0.3333, 0.5, 0.1254], ["C", 0.5, 0.8333, 0.1254], ["C", 0.5, 0.3333, 0.1254], ["C", 0.6667, 0.6667, 0.1254], ["C", 0.8333, 0.0, 0.1254], ["C", 0.6667, 0.1667, 0.1254], ["C", 0.8333, 0.5, 0.1254], ["C", 0.0, 0.8333, 0.1254], ["C", 0.0, 0.3333, 0.1254], ["Si", 0.1667, 0.6667, 0.1671], ["Si", 0.3333, 0.0, 0.1671], ["Si", 0.1667, 0.1667, 0.1671], ["Si", 0.3333, 0.5, 0.1671], ["Si", 0.5, 0.8333, 0.1671], ["Si", 0.5, 0.3333, 0.1671], ["Si", 0.6667, 0.6667, 0.1671], ["Si", 0.8333, 0.0, 0.1671], ["Si", 0.6667, 0.1667, 0.1671], ["Si", 0.8333, 0.5, 0.1671], ["Si", 0.0, 0.8333, 0.1671], ["Si", 0.0, 0.3333, 0.1671], ["C", 1.0, 0.5, 0.1809], ["C", 0.1667, 0.8333, 0.1809], ["C", 0.0, 0.0, 0.1809], ["C", 0.1667, 0.3333, 0.1809], ["C", 0.3333, 0.6667, 0.1809], ["C", 0.3333, 0.1667, 0.1809], ["C", 0.5, 0.5, 0.1809], ["C", 0.6667, 0.8333, 0.1809], ["C", 0.5, 1.0, 0.1809], ["C", 0.6667, 0.3333, 0.1809], ["C", 0.8333, 0.6667, 0.1809], ["C", 0.8333, 0.1667, 0.1809], ["Si", 1.0, 0.5, 0.2228], ["Si", 0.1667, 0.8333, 0.2228], ["Si", 0.0, 0.0, 0.2228], ["Si", 0.1667, 0.3333, 0.2228], ["Si", 0.3333, 0.6667, 0.2228], ["Si", 0.3333, 0.1667, 0.2228], ["Si", 0.5, 0.5, 0.2228], ["Si", 0.6667, 0.8333, 0.2228], ["Si", 0.5, 1.0, 0.2228], ["Si", 0.6667, 0.3333, 0.2228], ["Si", 0.8333, 0.6667, 0.2228], ["Si", 0.8333, 0.1667, 0.2228], ["C", 0.1667, 0.6667, 0.2368], ["C", 0.3333, 0.0, 0.2368], ["C", 0.1667, 0.1667, 0.2368], ["C", 0.3333, 0.5, 0.2368], ["C", 0.5, 0.8333, 0.2368], ["C", 0.5, 0.3333, 0.2368], ["C", 0.6667, 0.6667, 0.2368], ["C", 0.8333, 0.0, 0.2368], ["C", 0.6667, 0.1667, 0.2368], ["C", 0.8333, 0.5, 0.2368], ["C", 0.0, 0.8333, 0.2368], ["C", 0.0, 0.3333, 0.2368], ["H", 0.1667, 0.6667, 0.2605], ["H", 0.3333, 0.0, 0.2605], ["H", 0.1667, 0.1667, 0.2605], ["H", 0.3333, 0.5, 0.2605], ["H", 0.5, 0.8333, 0.2605], ["H", 0.5, 0.3333, 0.2605], ["H", 0.6667, 0.6667, 0.2605], ["H", 0.8333, 0.0, 0.2605], ["H", 0.6667, 0.1667, 0.2605], ["H", 0.8333, 0.5, 0.2605], ["H", 0.0, 0.8333, 0.2605], ["H", 0.0, 0.3333, 0.2605], ["O", 0.6819, 0.1649, 0.83], ["O", 0.0203, 0.511, 0.9661], ["O", 0.939, 0.5991, 0.9014], ["O", 0.1645, 0.3345, 0.9638], ["Y", 0.0159, 0.3042, 0.6684], ["Al", 0.0953, 0.2372, 0.8333], ["O", 0.0059, 0.9883, 0.9613], ["Y", 0.5353, 0.7936, 0.7408], ["Y", 0.8291, 0.0948, 0.868], ["O", 0.734, 0.5804, 0.7108], ["O", 0.383, 0.1619, 0.7569], ["Y", 0.2192, 0.7321, 0.6778], ["O", 0.6163, 0.9454, 0.8896], ["O", 0.4793, 0.9509, 0.7784], ["O", 0.1559, 0.115, 0.8161], ["O", 0.8136, 0.1484, 0.6438], ["O", 0.0717, 0.1728, 0.6948], ["O", 0.1322, 0.1923, 0.8689], ["Y", 0.1228, 0.5379, 0.8737], ["O", 0.6628, 0.3297, 0.6447], ["Y", 0.3074, 0.9337, 0.745], ["O", 0.515, 0.5127, 0.9629], ["O", 0.0251, 0.8377, 0.8387], ["Y", 0.117, 0.0128, 0.6746], ["O", 0.5414, 0.396, 0.785], ["O", 0.7821, 0.8757, 0.8488], ["O", 0.342, 0.677, 0.6441], ["O", 0.6795, 0.2507, 0.9019], ["O", 0.0073, 0.3357, 0.8493], ["Y", 0.1176, 0.1557, 0.9251], ["O", 0.2965, 0.9771, 0.6966], ["Al", 0.1693, 0.4938, 0.9502], ["O", 0.1856, 0.5052, 0.6917], ["O", 0.1178, 0.8087, 0.7693], ["Al", 0.6621, 0.6636, 0.9475], ["O", 0.9954, 0.4934, 0.6453], ["O", 0.6933, 0.0397, 0.7182], ["O", 0.4491, 0.5928, 0.7675], ["O", 0.0619, 0.9285, 0.8991], ["O", 0.0486, 0.0142, 0.759], ["Y", 0.6324, 0.9654, 0.6697], ["Y", 0.8947, 0.3233, 0.8043], ["Y", 0.8613, 0.7289, 0.8734], ["O", 0.8381, 0.6484, 0.6438], ["O", 0.8165, 0.6639, 0.9641], ["Y", 0.9374, 0.089, 0.7318], ["O", 0.4395, 0.2086, 0.8408], ["O", 0.26, 0.3892, 0.8191], ["O", 0.0211, 0.6452, 0.7083], ["O", 0.901, 0.3305, 0.7101], ["O", 0.1551, 0.8357, 0.6439], ["O", 0.3157, 0.7418, 0.7288], ["Y", 0.0262, 0.6755, 0.8083], ["O", 0.7296, 0.8819, 0.7737], ["O", 0.6164, 0.5379, 0.8548], ["Y", 0.2396, 0.2414, 0.7751], ["O", 0.9153, 0.1245, 0.815], ["Y", 0.6643, 0.3327, 0.8584], ["Y", 0.7392, 0.73, 0.6736], ["O", 0.3043, 0.1538, 0.642], ["Y", 0.4849, 0.1864, 0.9345], ["Y", 0.8606, 0.3826, 0.9315], ["O", 0.5306, 0.5237, 0.6426], ["Y", 0.5518, 0.3998, 0.7346], ["Y", 0.8307, 0.4798, 0.6793], ["Y", 0.5601, 0.7352, 0.8732], ["Y", 0.4673, 0.1904, 0.6731], ["O", 0.351, 0.2185, 0.9006], ["O", 0.0891, 0.2994, 0.7555], ["Y", 0.3728, 0.5043, 0.6739], ["O", 0.85, 0.4761, 0.8306], ["O", 0.7011, 0.7108, 0.9103], ["Y", 0.9423, 0.9319, 0.8021], ["O", 0.6333, 0.2785, 0.709], ["O", 0.4926, 0.0097, 0.644], ["O", 0.671, 0.3398, 0.9626], ["O", 0.3206, 0.6469, 0.9633], ["O", 0.5162, 0.0189, 0.9612], ["O", 0.673, 0.8375, 0.6405], ["O", 0.184, 0.8331, 0.9643], ["Y", 0.2077, 0.0365, 0.8594], ["O", 0.2036, 0.6851, 0.8362], ["Y", 0.1053, 0.5058, 0.7349], ["Y", 0.6939, 0.9977, 0.9351], ["Y", 0.2974, 0.6005, 0.8041], ["Y", 0.0139, 0.7891, 0.9371], ["Y", 0.643, 0.9532, 0.8079], ["O", 0.8351, 0.694, 0.7851], ["Y", 0.3763, 0.3776, 0.8651], ["O", 0.0856, 0.4341, 0.9166], ["O", 0.8325, 0.1899, 0.9633], ["O", 0.908, 0.8843, 0.7041], ["Y", 0.5248, 0.1864, 0.7947], ["O", 0.7333, 0.248, 0.7667], ["O", 0.4115, 0.3442, 0.6985], ["Al", 0.7344, 0.2181, 0.7283], ["O", 0.9736, 0.9845, 0.6408], ["O", 0.6656, 0.8185, 0.964], ["O", 0.198, 0.3492, 0.6415], ["O", 0.5533, 0.7381, 0.695], ["Y", 0.6165, 0.6071, 0.8022], ["O", 0.901, 0.1104, 0.9115], ["O", 0.3403, 0.5525, 0.8779], ["Y", 0.9316, 0.7532, 0.7387], ["O", 0.3194, 0.1678, 0.9633], ["O", 0.5129, 0.7321, 0.8242], ["O", 0.0755, 0.522, 0.7842]]}, "definitions": "The barrier for holes is the channel's valence edge less the insulator's, and that for electrons is the insulator's conduction edge less the channel's. By our own rule, the glass's valence edge passes over one filled level for every 20 anions, which in oxides usually puts it 0.2 to 0.7 eV under the highest, and with nitrogen can put it further. Its conduction edge passes over up to as many empty levels that are spread over fewer than ten atoms.", "run_times": ["r²SCAN and HSE06 on the channel's crystal (8 atoms): 8 s on 16 vCPUs (Intel Xeon).", "melt, quench and vibrations of the glass with PET-MAD, 6 runs (100 atoms): 1,407 to 1,757 s each on 4 vCPUs (AMD EPYC).", "r²SCAN relaxation of the glass in the DFT code, 6 runs (100 atoms): 154 to 314 s each on 16 vCPUs (AMD EPYC).", "levels of the glass in the DFT code, once with HSE06 and twice with dielectric-dependent PBE0, 6 runs (100 atoms): 286 to 358 s each on 16 vCPUs (AMD EPYC, Intel Xeon).", "melt and quench of the insulator on the channel with PET-MAD, 10 runs (275 atoms): 812 to 1,615 s each on 16 vCPUs (AMD EPYC, Intel Xeon).", "r²SCAN relaxation of the stack in the DFT code, 10 runs (371 atoms): 208 to 625 s each on 16 vCPUs (AMD EPYC, Intel Xeon)."]}